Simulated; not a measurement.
{"formula": "Mg5In6Al", "space_group": "Immm", "property": "Bader charges", "method": {"name": "r²SCAN, with Bader's analysis of the density", "program": "our DFT code", "known_error": "In our tests on over 100 crystals, our DFT code's and VASP's mean charges of an element differed by 0.01 e in the median, and by about 0.3 e at most, in perchlorates, where our DFT code's match a calculation with all the electrons."}, "notes": ["Sites are numbered by element in the order of the structure's list, and are given only where an element's atoms differ by 0.05 e or more.", "A Bader charge is not an oxidation state: in a salt it's usually smaller, and in an alloy it also counts how the atoms share the space.", "Our own script averages the atoms' charges, and gives any maximum of the density on a bond between two like atoms of a non-metal or metalloid to those atoms.", "Electrons between the atoms, as in an electride, count as an atom's unless the density has a maximum there."], "values": {"mean_charges_e": {"Mg": 1.44, "In": -1.16, "Al": -0.22}, "charges_of_unlike_sites_e": {"In1": -1.04, "In2": -1.22}, "mean_basin_volumes_Å3": {"Mg": 8.1, "In": 34.3, "Al": 23.4}}, "structure": {"cell": {"a": 4.527, "b": 8.746, "c": 13.6}, "sites": [["Mg", "2a", 0, 0, 0], ["Mg", "4i", 0, 0, 0.3398], ["Mg", "4j", 0.5, 0, 0.1691], ["In", "4h", 0, 0.2505, 0.5], ["In", "8l", 0, 0.2504, 0.1665], ["Al", "2d", 0.5, 0, 0.5]], "relaxed_in": "r²SCAN", "starting_structure": "a calculated one from the Alexandria database"}, "ground_state": {"method": "r²SCAN", "program": "our DFT code", "energy_above_hull_meV_per_atom": 36, "magnetic_order": "none"}, "run_times": {"this_property": ["Our DFT code, r²SCAN single point with Bader charges (12 atoms, 324 k-points): 11 s on 16 vCPUs (AMD EPYC)."]}}